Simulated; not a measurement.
{"formula": "Pd6Pt3Zn", "space_group": "P2_1/m", "property": "electric field gradients and quadrupole couplings", "method": {"name": "r²SCAN", "program": "our DFT code", "known_error": "These runs use's own PAW data, which differ from the ground state's."}, "notes": ["The gradients are for atoms at rest. Vzz is the tensor's principal value of largest size. A coupling is the size of eQVzz/h, for the isotope's tabulated quadrupole moment Q (Stone, IAEA, INDC(NDS)-0833, 2021). A site's number counts its element's sites in the structure's order.", "Spin–orbit coupling is left out, which can move the gradients at and beside Pt. In our tests it moved some heavy elements' by next to nothing, and Bi's in Bi₂Se₃ by over half."], "caution": "Some of these results are doubtful; see the notes after them.", "structure": {"cell": {"a": 8.65, "b": 3.924, "c": 8.731, "beta": 91.03}, "sites": [["Pd", "2e", 0.0475, 0.25, 0.3948], ["Pd", "2e", 0.1515, 0.25, 0.6965], ["Pd", "2e", 0.2347, 0.25, 0.997], ["Pd", "2e", 0.4485, 0.25, 0.5991], ["Pd", "2e", 0.6548, 0.25, 0.199], ["Pd", "2e", 0.8629, 0.25, 0.814], ["Pt", "2e", 0.3477, 0.25, 0.2955], ["Pt", "2e", 0.5505, 0.25, 0.9003], ["Pt", "2e", 0.7507, 0.25, 0.5076], ["Zn", "2e", 0.9454, 0.25, 0.1083]], "relaxed_in": "r²SCAN", "starting_structure": "a calculated one from the Alexandria database"}, "values": {"sites": {"Pd1": {"Vzz_1e21_V_per_m2": -1.68, "asymmetry": 0.87, "isotope": "105Pd", "quadrupole_coupling_size_MHz": 26.7, "highest_NQR_line_MHz": 7.23}, "Pd2": {"Vzz_1e21_V_per_m2": -1.15, "asymmetry": 0.02, "isotope": "105Pd", "quadrupole_coupling_size_MHz": 18.3, "highest_NQR_line_MHz": 5.49}, "Pd3": {"Vzz_1e21_V_per_m2": 1.99, "asymmetry": 0.19, "isotope": "105Pd", "quadrupole_coupling_size_MHz": 31.7, "highest_NQR_line_MHz": 9.44}, "Pd4": {"Vzz_1e21_V_per_m2": 2.29, "asymmetry": 0.24, "isotope": "105Pd", "quadrupole_coupling_size_MHz": 36.5, "highest_NQR_line_MHz": 10.8}, "Pd5": {"Vzz_1e21_V_per_m2": 2.15, "asymmetry": 0.5, "isotope": "105Pd", "quadrupole_coupling_size_MHz": 34.3, "highest_NQR_line_MHz": 9.84}, "Pd6": {"Vzz_1e21_V_per_m2": 1.91, "asymmetry": 0.05, "isotope": "105Pd", "quadrupole_coupling_size_MHz": 30.5, "highest_NQR_line_MHz": 9.14}, "Pt1": {"Vzz_1e21_V_per_m2": -3.37, "asymmetry": 0.29, "Vzz_axis": "at 47° to its shortest bond (to Pd)"}, "Pt2": {"Vzz_1e21_V_per_m2": -1.98, "asymmetry": 0.94, "Vzz_axis": "at 46° to its shortest bond (to Pd)"}, "Pt3": {"Vzz_1e21_V_per_m2": 1.97, "asymmetry": 0.83, "Vzz_axis": "along b"}, "Zn": {"Vzz_1e21_V_per_m2": -1.28, "asymmetry": 0.62, "isotope": "67Zn", "quadrupole_coupling_size_MHz": 3.77, "highest_NQR_line_MHz": 1.06}}}, "ground_state": {"method": "r²SCAN", "program": "our DFT code", "energy_above_hull_meV_per_atom": 14, "magnetic_order": "none"}, "notes_on_the_results": {"notes": ["At Pt1, a coarser mesh of k-points changes the gradient by 7%.", "At Pt2, a coarser mesh of k-points changes the gradient by 11%.", "At Pt3, a coarser mesh of k-points changes the gradient by 9%.", "By Löwdin's projections in our DFT code, Pt1's d orbitals hold 8.97 electrons, and dxy + dx²−y² − (dxz + dyz)/2 − dz² is −0.11, with z along the axis of Vzz; Pt2's d orbitals hold 8.98 electrons, and dxy + dx²−y² − (dxz + dyz)/2 − dz² is −0.08, with z along the axis of Vzz; Pt3's d orbitals hold 8.98 electrons, and dxy + dx²−y² − (dxz + dyz)/2 − dz² is +0.05, with z along the axis of Vzz. These counts move charge from anions to cations, so they compare only between sites with like neighbours, and to about 0.03 electron. A positive imbalance makes Vzz more positive, but uneven p orbitals, which aren't counted, often outweigh it.", "The gradient at Pd1, Pd2, Pd3, Pd4, Pd5, Pd6, Pt1, Pt2 and Pt3 is what is left of large parts that cancel. In our repeats of gradients over 0.3 × 10²¹ V/m² that passed our other checks, our DFT code's and VASP's sizes differed by over a quarter at 3 of 36 sites of Pd.", "At Pd1, Pd2, Pd3, Pd4, Pd5, Pd6 and Zn, a coarser mesh of k-points may change the gradient by up to a quarter, or by 0.04 × 10²¹ V/m² where it is small.", "We haven't compared a gradient at Pt1, Pt2 and Pt3 with measurement, so the known error doesn't cover it.", "Where the asymmetry is near 1, Vzz's sign and axis say little."]}, "run_times": {"this_property": ["Our DFT code, r²SCAN single point with electric field gradients (20 atoms, 640 k-points): 55 s on 16 vCPUs (Intel Xeon).", "Our DFT code, r²SCAN single point with electric field gradients on a coarser k-mesh as a check (20 atoms, 288 k-points): 2.0 min on 4 vCPUs (Intel Xeon).", "Our DFT code, r²SCAN single point (20 atoms, 288 k-points): 75 s on 16 vCPUs (Intel Xeon).", "Together these used 43 vCPU-minutes."]}}